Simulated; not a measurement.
{"formula": "LuPdZn", "space_group": "P-62m", "property": "orbital make-up of the electronic states", "method": {"name": "r²SCAN, with Löwdin's projections of the states", "program": "our DFT code", "known_error": "In our tests on 61 crystals, our DFT code and VASP agreed within 0.05 eV on a centre and 1 point on a share nine times in ten, but another choice of orbitals often changes a share by 10 to 60% of itself, and typically moves a centre by 0.1 eV, or by 0.3 for an early metal's d and 0.7 for a metal's p."}, "notes": ["Our DFT code projects the states on free atoms' orbitals, made orthogonal by Löwdin's method, and our own script averages over energy, so counts and shares are approximate.", "A shell's centre is the mean energy of the middle 80% of its filled states, over all its element's atoms, and its marks are the means around their 10% and 90% points. Its count includes its share of the bonds, so a formally empty shell has one too.", "In our tests against measurement (in arXiv:1505.05245 and arXiv:2007.11150), r²SCAN put the d states of Zn and Cd 1.6 to 3.2 eV too high.", "Energies are from the Fermi level, and states are counted down to −12 eV, or −17 for Lu 5d and Zn 3d. A shell may have gaps between its marks, so its centre is a mean and needn't be a level. Weight in a distant band can pull a mark far out, and the centre too.", "Densities of states are of both spins, and are converged to about 5%, except beside narrow peaks and in dips. Those at the Fermi level are averaged over about 0.1 eV, so beside a steep edge they take in its tail.", "The rest of the states lies in shells that aren't named, such as most elements' outer s, or in no orbital, as between the atoms. Most metals' empty p shells aren't projected on, so their neighbours' counts and shares take in part of that weight.", "The d shell of Lu is wide enough to take in part of the neighbours' states, so its weight in the filled states and at the Fermi level can be too high.", "r²SCAN puts Lu's filled 4f levels too high, so their centre is too shallow.", "These states are calculated without spin–orbit coupling, which would split Lu 4f.", "The remaining notes are on the crystal's structure and ground state.", "A real form can lie above another if it is made at high pressure or temperature. DFT can also misrank two forms, as r²SCAN puts rutile above anatase, and hcp Co above bcc."], "caution": "The crystal's structure or ground state is in some doubt; see the notes after the results.", "structure": {"cell": {"a": 7.153, "c": 3.768}, "sites": [["Lu", "3f", 0.4033, 0, 0], ["Pd", "1a", 0, 0, 0], ["Pd", "2d", "1/3", "2/3", 0.5], ["Zn", "3g", 0.7457, 0, 0.5]], "relaxed_in": "r²SCAN", "starting_structure": "a calculated one from the Materials Project"}, "values": {"filled_shells": {"Lu 5d": {"electrons_per_atom": 2.3, "centre_eV": -2.67, "lower_mark_eV": -5.7, "upper_mark_eV": -0.3}, "Lu 4f": {"electrons_per_atom": 14.0, "centre_eV": -5.17, "lower_mark_eV": -5.2, "upper_mark_eV": -5.1}, "Pd 4d": {"electrons_per_atom": 9.4, "centre_eV": -3.68, "lower_mark_eV": -4.8, "upper_mark_eV": -2.7}, "Zn 3d": {"electrons_per_atom": 10.0, "centre_eV": -7.38, "lower_mark_eV": -7.5, "upper_mark_eV": -7.1}}, "states_at_the_fermi_level_per_eV_per_atom": 0.66, "mean_states_per_eV_per_atom_in_ranges_from_the_fermi_level": {"−1.5 to 0 eV": 0.39, "−0.3 to 0 eV": 0.49, "0 to 0.3 eV": 0.67, "0 to 1.5 eV": 0.53}, "shares_at_the_fermi_level_percent": {"Lu 5d": 57, "Pd 4d": 7, "the rest": 36}, "states_at_the_fermi_level_per_eV_per_atom_of_its_element": {"Lu 5d": 1.12, "Lu 4f": 0.003, "Pd 4d": 0.15, "Zn 3d": 0.008}}, "ground_state": {"method": "r²SCAN", "program": "our DFT code", "energy_above_hull_meV_per_atom": 15, "magnetic_order": "none"}, "notes_on_the_results": {"notes": ["Within 1.5 eV of the Fermi level the density of states, per eV and atom and averaged over about 0.1 eV, is highest (0.69) at +0.05 eV. It stays above half of that from −0.83 to +1.43 eV. Within 1.5 eV of the Fermi level it is lowest (0.21) at −1.05 eV.", "The remaining notes are on the crystal's structure and ground state.", "The crystal lies 15 meV per atom above another structure of this formula, one built by analogy with a form of TmPdZn, in space group Pnma."]}, "run_times": {"this_property": ["Our DFT code, r²SCAN single point with density of states (9 atoms, 360 k-points, 2,057-point k-mesh for the density of states): 35 s on 16 vCPUs (AMD EPYC)."]}}